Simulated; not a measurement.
{"formula": "ZrPdGa", "space_group": "Pnma", "property": "orbital make-up of the electronic states", "method": {"name": "r²SCAN, with Löwdin's projections of the states", "program": "our DFT code", "known_error": "In our tests on 61 crystals, our DFT code and VASP agreed within 0.05 eV on a centre and 1 point on a share nine times in ten, but another choice of orbitals often changes a share by 10 to 60% of itself, and typically moves a centre by 0.1 eV, or by 0.3 for an early metal's d and 0.7 for a metal's p."}, "notes": ["Our DFT code projects the states on free atoms' orbitals, made orthogonal by Löwdin's method, and our own script averages over energy, so counts and shares are approximate.", "A shell's centre is the mean energy of the middle 80% of its filled states, over all its element's atoms, and its marks are the means around their 10% and 90% points. Its count includes its share of the bonds, so a formally empty shell has one too.", "Energies are from the Fermi level, and states are counted down to −12 eV, or −17 for Zr 4d, Ga 4s and Ga 4p. A shell may have gaps between its marks, so its centre is a mean and needn't be a level. Weight in a distant band can pull a mark far out, and the centre too.", "Densities of states are of both spins, and are converged to about 5%, except beside narrow peaks and in dips. Those at the Fermi level are averaged over about 0.1 eV, so beside a steep edge they take in its tail.", "The rest of the states lies in shells that aren't named, such as most elements' outer s, or in no orbital, as between the atoms. Most metals' empty p shells aren't projected on, so their neighbours' counts and shares take in part of that weight."], "values": {"filled_shells": {"Zr 4d": {"electrons_per_atom": 2.9, "centre_eV": -2.33, "lower_mark_eV": -5.6, "upper_mark_eV": -0.3}, "Pd 4d": {"electrons_per_atom": 9.1, "centre_eV": -4.12, "lower_mark_eV": -5.2, "upper_mark_eV": -2.7}, "Ga 4s": {"electrons_per_atom": 1.1, "centre_eV": -6.9, "lower_mark_eV": -9.1, "upper_mark_eV": -2.2}, "Ga 4p": {"electrons_per_atom": 2.4, "centre_eV": -3.02, "lower_mark_eV": -6.4, "upper_mark_eV": -0.6}}, "states_at_the_fermi_level_per_eV_per_atom": 0.4, "mean_states_per_eV_per_atom_in_ranges_from_the_fermi_level": {"−1.5 to 0 eV": 0.6, "−0.3 to 0 eV": 0.54, "0 to 0.3 eV": 0.36, "0 to 1.5 eV": 0.66}, "shares_at_the_fermi_level_percent": {"Zr 4d": 55, "Ga 4p": 22, "Pd 4d": 11, "Ga 4s": 1, "the rest": 11}, "states_at_the_fermi_level_per_eV_per_atom_of_its_element": {"Zr 4d": 0.65, "Pd 4d": 0.13, "Ga 4s": 0.016, "Ga 4p": 0.26}}, "structure": {"cell": {"a": 7.128, "b": 3.61, "c": 16.394}, "sites": [["Zr", "4c", 0.0485, 0.25, 0.2146], ["Zr", "4c", 0.146, 0.25, 0.4386], ["Pd", "4c", 0.245, 0.25, 0.0613], ["Pd", "4c", 0.2507, 0.25, 0.8102], ["Ga", "4c", 0.0168, 0.25, 0.9341], ["Ga", "4c", 0.117, 0.25, 0.658]], "relaxed_in": "r²SCAN", "starting_structure": "a calculated one from the Materials Cloud three-dimensional crystals database, as copied in the data set Massive Atomic Diversity"}, "ground_state": {"method": "r²SCAN", "program": "our DFT code", "energy_above_hull_meV_per_atom": 91, "magnetic_order": "none"}, "notes_on_the_results": {"notes": ["Within 1.5 eV of the Fermi level the density of states, per eV and atom and averaged over about 0.1 eV, is highest (0.92) at +0.70 eV. Within 1.5 eV of the Fermi level it is lowest (0.35) at +0.15 eV.", "The remaining notes are on the crystal's structure and ground state.", "The crystal lies 91 meV per atom above another structure of this formula, one built by analogy with a form of HfPdGe, in space group P2_1/m."]}, "run_times": {"this_property": ["Our DFT code, r²SCAN single point with density of states (24 atoms, 150 k-points, 648-point k-mesh for the density of states): 1.8 min on 16 vCPUs (AMD EPYC)."]}}